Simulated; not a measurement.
{"formula": "ZrPtSb", "space_group": "Pnma", "property": "orbital make-up of the electronic states", "method": {"name": "r²SCAN, with Löwdin's projections of the states", "program": "our DFT code", "known_error": "In our tests on 61 crystals, our DFT code and VASP agreed within 0.05 eV on a centre and 1 point on a share nine times in ten, but another choice of orbitals often changes a share by 10 to 60% of itself, and typically moves a centre by 0.1 eV, or by 0.3 for an early metal's d and 0.7 for a metal's p."}, "notes": ["Our DFT code projects the states on free atoms' orbitals, made orthogonal by Löwdin's method, and our own script averages over energy, so counts and shares are approximate.", "A shell's centre is the mean energy of the middle 80% of its filled states, over all its element's atoms, and its marks are the means around their 10% and 90% points. Its count includes its share of the bonds, so a formally empty shell has one too.", "Energies are from the Fermi level, and states are counted down to −12 eV, or −17 for Zr 4d, Sb 5s and Sb 5p. A shell may have gaps between its marks, so its centre is a mean and needn't be a level. Weight in a distant band can pull a mark far out, and the centre too.", "Densities of states are of both spins, and are converged to about 5%, except beside narrow peaks and in dips. Those at the Fermi level are averaged over about 0.1 eV, so beside a steep edge they take in its tail.", "The rest of the states lies in shells that aren't named, such as most elements' outer s, or in no orbital, as between the atoms. Most metals' empty p shells aren't projected on, so their neighbours' counts and shares take in part of that weight.", "These states are calculated without spin–orbit coupling, which would split Pt 5d and Sb 5p."], "values": {"filled_shells": {"Zr 4d": {"electrons_per_atom": 3.1, "centre_eV": -2.5, "lower_mark_eV": -6.5, "upper_mark_eV": -0.3}, "Pt 5d": {"electrons_per_atom": 9.0, "centre_eV": -4.15, "lower_mark_eV": -5.8, "upper_mark_eV": -2.0}, "Sb 5s": {"electrons_per_atom": 1.5, "centre_eV": -10.71, "lower_mark_eV": -12.0, "upper_mark_eV": -4.9}, "Sb 5p": {"electrons_per_atom": 3.5, "centre_eV": -4.41, "lower_mark_eV": -6.8, "upper_mark_eV": -1.4}}, "states_at_the_fermi_level_per_eV_per_atom": 0.69, "mean_states_per_eV_per_atom_in_ranges_from_the_fermi_level": {"−1.5 to 0 eV": 0.48, "−0.3 to 0 eV": 0.66, "0 to 0.3 eV": 0.57, "0 to 1.5 eV": 0.58}, "shares_at_the_fermi_level_percent": {"Zr 4d": 62, "Pt 5d": 19, "Sb 5p": 11, "Sb 5s": 1, "the rest": 7}, "states_at_the_fermi_level_per_eV_per_atom_of_its_element": {"Zr 4d": 1.28, "Pt 5d": 0.4, "Sb 5s": 0.025, "Sb 5p": 0.22}}, "structure": {"cell": {"a": 6.9, "b": 4.038, "c": 8.675}, "sites": [["Zr", "4c", -0.0016, 0.25, 0.1636], ["Pt", "4c", 0.2085, 0.25, 0.6084], ["Sb", "4c", 0.3158, 0.25, 0.9034]], "relaxed_in": "r²SCAN", "starting_structure": "a calculated one from the Alexandria database"}, "ground_state": {"method": "r²SCAN", "program": "our DFT code", "energy_above_hull_meV_per_atom": 184, "magnetic_order": "none"}, "notes_on_the_results": {"notes": ["Within 1.5 eV of the Fermi level the density of states, per eV and atom and averaged over about 0.1 eV, is highest (0.94) at the upper end of that range. Within 1.5 eV of the Fermi level it is lowest (0.21) at +0.70 eV."]}, "run_times": {"this_property": ["Our DFT code, r²SCAN single point with density of states (12 atoms, 180 k-points, 1,280-point k-mesh for the density of states): 57 s on 16 vCPUs (Intel Xeon)."]}}